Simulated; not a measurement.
{"formula": "YRh2B2C", "space_group": "I4/mmm", "property": "surface energy and work function", "of": {"face": "(1 1 2)", "termination": "B, with YRh2C at 0.68 Å beneath it as cut"}, "method": {"name": "r²SCAN on a slab", "program": "dft", "known_error": "In our r²SCAN tests, work functions were 0.2 eV too low on average and up to 0.7 (37 faces of 16 crystals), and five elements' mean surface energies within 21% of measurement; compounds' are untested."}, "notes": ["The surface stress is rough: in our test on one face of a metal, it went from 0.8 to 1.9 N/m with the mesh and the thickness.", "The cut breaks 12.9 Rh–B (2.18 Å), 12.9 Y–Rh (3.20 Å), 6.4 Rh–Rh (2.66 Å) and 6.4 Y–C (2.66 Å) bonds per nm², besides 12.9 Y–B (3.05 Å) contacts, for the two new faces together.", "The slab is bare and stoichiometric. A learned potential (PET-OMat) chose its cut and starting positions, from which r²SCAN relaxed it. A reconstruction may have been missed, and no other thickness was tried."], "structure": {"cell": {"a": 3.766, "c": 10.359}, "sites": [["Y", "2a", 0, 0, 0], ["Rh", "4d", 0, 0.5, 0.25], ["B", "4e", 0, 0, 0.3557], ["C", "2b", 0, 0, 0.5]], "relaxed_in": "r²SCAN", "starting_structure": "a calculated one from the Materials Project", "slab": {"atoms": 30, "thickness_A": 11.8, "surface_cell": {"a": 5.33, "b": 5.82, "gamma": 90.0}}}, "values": {"surface_energy_J_per_m2": 1.71, "work_function_eV": 4.26, "tensile_surface_stress_averaged_over_directions_N_per_m": 1.2, "outer_atoms_move_out_from_slab_middle_A": {"B": -0.38}}, "ground_state": {"method": "r²SCAN", "program": "dft", "energy_above_hull_meV_per_atom": 0, "magnetic_order": "none"}, "run_times": {"this_property": ["The learned potential PET-OMat, first guess at the structure, which DFT may not use (6 atoms): 8 s on 4 vCPUs (AMD EPYC).", "The learned potential PET-OMat, screening and relaxations of candidate slabs, 3 runs (at most 112 atoms): from 46 s (1 face) to 4.0 min (12 faces) on 16 vCPUs, summing to 5.6 min.", "r²SCAN relaxation in a fixed cell, 4 runs (cell with vacuum): from 15 s (18 atoms, 100 k-points, 5 steps) to 78 s (24 atoms, 100 k-points, 6 steps) on 16 vCPUs (AMD EPYC), summing to 3.1 min.", "r²SCAN single point, 5 runs: from 14 s (18 atoms, 225 k-points, cell with vacuum) to 6.0 min (48 atoms, 80 k-points, cell with vacuum) on 16 vCPUs (AMD EPYC), summing to 8.4 min.", "r²SCAN single point, 3 runs (6 atoms): from 39 s (2,925 k-points) to 65 s (3,080 k-points) on 4 vCPUs (AMD EPYC), summing to 2.7 min.", "Together these used 4.7 vCPU-hours.", "These runs were for 4 cuts of its faces together."]}}